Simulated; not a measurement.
{"formula": "CaPdBi3", "space_group": "Amm2", "property": "optical response and colour of a metal", "method": {"name": "r²SCAN+rVV10", "program": "dft", "known_error": "In our tests on 21 metals, its reflectance near 633 nm missed the measured one by 4 percentage points in the median, but by 19 to 28 in copper, TiN and AuAl₂, and in an earlier test by 38 in VN."}, "notes": ["The spectrum is that of independent particles, without local fields or spin–orbit coupling. The free electrons' damping isn't calculated, but taken as 0.1 eV. The transitions between bands are smeared by 0.1 eV, and their lifetimes, which would smooth peaks and dips, are left out.", "A reflectance is a flat surface's at normal incidence, and the colour is that of its mirror reflection in daylight. They and ε are means over polarisations. The film is free-standing and has that mean ε, and the sunlight is AM1.5G. The sphere is far smaller than the wavelength, and a value for a range is a mean over photon energy.", "The lowest plasmon is taken as the first energy at which ε₁ rises through zero with an ε₂ under 2, or under 5 if that zero is sharp. The strongest peak of energy loss can lie far higher. Over 8 eV ε₁ often grazes zero, so the plasmon can be many eV wide, and another zero could have counted. Its energy hasn't been tested against measurement."], "structure": {"cell": {"a": 4.502, "b": 4.904, "c": 12.752}, "sites": [["Ca", "2a", 0, 0, 0], ["Pd", "2a", 0, 0, 0.3469], ["Bi", "2a", 0, 0, 0.7276], ["Bi", "2b", 0.5, 0, 0.2163], ["Bi", "2b", 0.5, 0, 0.4822]], "relaxed_in": "r²SCAN+rVV10", "starting_structure": "a calculated one from the Alexandria database"}, "values": {"unscreened_plasma_energy_of_free_electrons_eV": 3.93, "least_unscreened_plasma_energy_over_polarisations_eV": 2.93, "polarisation_of_plasmon_and_onset": "along a", "lowest_plasmon_eV": 12.16, "interband_onset_eV": null, "reflectance_percent": {"450 nm": 52, "550 nm": 64, "633 nm": 69, "650 nm": 69}, "permittivity_at_633_nm": {"ε1": -10, "ε2": 21}, "interband_ε2": {"0.5 eV": 105, "0.75 eV": 69, "1 eV": 43, "1.25 eV": 35, "1.5 eV": 26, "2 eV": 20, "3 eV": 10, "5 eV": 6.1}, "plasmonic_quality_−ε1/ε2_at_633_nm": 0.49, "colour_CIELAB": {"L*": 84, "a*": 0, "b*": 10, "C*": 10}, "sunlight_absorbed_by_an_opaque_piece_percent": 34, "daylight_through_a_10_nm_film_percent": 26, "width_of_hyperbolic_range_eV": 0.0, "absorption_of_a_small_sphere_in_water_um2_per_um3": {"400 to 700 nm": 20, "700 to 1350 nm": 3.5}, "mean_interband_ε2_from_800_to_2500_nm": 52}, "ground_state": {"method": "r²SCAN+rVV10", "program": "dft", "energy_above_hull_meV_per_atom": 84, "magnetic_order": "none"}, "notes_on_the_results": {"notes": ["The free electrons' plasma energy is 3.93 eV (5.0 along a, 3.6 along b and 2.9 along c). The plasmon is given for light polarised along a, where the crystal conducts best. That polarisation's ε₁ first rises through zero at 3.62 eV, but with an ε₂ of 7.2 that is too damped to count as a plasmon. The lowest zero that is sharp, or has little loss, is the plasmon at 12.16 eV.", "Up to 8 eV, the mean ε₂ of the transitions between bands has a local peak of 105 at 0.6 eV. For light polarised along a, the ε₂ of the transitions between bands is already over 1 at 0.3 eV, the lowest energy that is looked at, so no onset is given. A clear window, in which it stays under 1 just above the plasmon, is looked for only where the plasmon lies under 5 eV.", "At 633 nm, by axis, ε is −13 + 16i along a, −15 + 13i along b and −2.0 + 34i along c. Depending on the polarisation, it reflects 70% along a, 74% along b and 63% along c, a contrast of 11 points.", "The absorption of a small sphere of it in water has no strong, clear peak between 0.5 and 5 eV, but rises to 90 μm² per μm³ by 5 eV. The sphere's plasmon needs ε₁ near −3.5 and a small ε₂.", "From 0.3 eV, the lowest energy that is looked at, to 1.91 eV, ε₁ is negative for one polarisation and positive for another, and that is the widest of several such stretches. But to count as hyperbolic it has to be larger in size than ε₂ in both, and no such range is 0.05 eV wide. Within that stretch it comes nearest at 1.16 eV, where ε is −35 + 35i along a, −20 + 52i along b and 16 + 27i along c."]}, "run_times": {"this_property": ["r²SCAN+rVV10 single point with independent-particle optics (5 atoms, 448 k-points, 112-point k-mesh for the optics, 87 bands, k·p interpolation between the k-points): 2.0 min on 4 vCPUs (Intel Xeon)."]}}